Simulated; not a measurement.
{"formula": "HfCuSn", "space_group": "P6_3mc", "property": "Bader charges", "method": {"name": "r²SCAN, with Bader's analysis of the density", "program": "our DFT code", "known_error": "In our tests on over 100 crystals, our DFT code's and VASP's mean charges of an element differed by 0.01 e in the median, and by about 0.3 e at most, in perchlorates, where our DFT code's match a calculation with all the electrons."}, "notes": ["A Bader charge is not an oxidation state: in a salt it's usually smaller, and in an alloy it also counts how the atoms share the space.", "Our own script averages the atoms' charges, and gives any maximum of the density on a bond between two like atoms of a non-metal or metalloid to those atoms.", "Electrons between the atoms, as in an electride, count as an atom's unless the density has a maximum there.", "The values leave out spin–orbit coupling."], "values": {"mean_charges_e": {"Hf": 1.29, "Cu": -0.58, "Sn": -0.72}, "mean_basin_volumes_Å3": {"Hf": 15.9, "Cu": 15.6, "Sn": 23.5}}, "structure": {"cell": {"a": 4.446, "c": 6.432}, "sites": [["Hf", "2a", 0, 0, 0], ["Cu", "2b", "1/3", "2/3", 0.1839], ["Sn", "2b", "1/3", "2/3", 0.7555]], "relaxed_in": "r²SCAN", "starting_structure": "a calculated one from the Materials Project"}, "ground_state": {"method": "r²SCAN", "program": "our DFT code", "energy_above_hull_meV_per_atom": 0, "magnetic_order": "none"}, "run_times": {"this_property": ["Our DFT code, r²SCAN single point with Bader charges (6 atoms, 968 k-points): 32 s on 4 vCPUs (AMD EPYC)."]}}